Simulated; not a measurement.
{"formula": "Ba2CuTeO6", "space_group": "C2/m", "property": "the electronic and static permittivities, Born charges and optical vibrations at Γ", "method": {"name": "the dielectric response, starting from the crystal as relaxed in PBE+D3", "program": "our DFT code", "run_in": "PBE+D3", "as_run": ["Our DFT code calculated the response to a field and the vibrations at Γ by perturbation theory in PBE+D3, for the relaxed crystal, in its magnetic order and averaged over that order's domains."], "by_quantity": ["birefringence: PBE+D3, of the electrons alone, at long wavelengths; in size", "refractive index: PBE+D3, of the electrons alone, at long wavelengths"], "in_general": "Perturbation theory gives the electronic permittivity and, except in most magnets, the Born charges. Where it can't take the ground state's functional, another stands in. Harmonic vibrations give the ions' part. Against measurements, r²SCAN's electronic permittivity was typically 5% off (HSE06's 2%), at worst 31% high or 66% low, and the top frequency 3%. Across 120 crystals, r²SCAN's static permittivity was typically 4% off below 20, and 21% above. Our DFT code gives the electrons' response and force constants. A repeat uses VASP. Our own scripts take slopes where runs give only forces or Berry phases, impose symmetry and sum rules, find the modes, and apply Gonze and Lee's formulas.", "caveats": ["In our tests r²SCAN's ε∞ was 7% above measurement in GaAs, but 29% in Cu₂O, whose band edge has d states."]}, "notes": ["Our DFT code calculated the response to a field and the vibrations at Γ by perturbation theory in PBE+D3, for the relaxed crystal, in its magnetic order and averaged over that order's domains."], "caution": "Some of these results are doubtful; see the notes after them.", "structure": {"cell": {"a": 10.396, "b": 5.71, "c": 10.189, "beta": 106.95}, "sites": [["Ba", "4i", 0.1317, 0, 0.386], ["Ba", "4i", 0.2847, 0, 0.8525], ["Cu", "4i", 0.4069, 0, 0.2137], ["Te", "2a", 0, 0, 0], ["Te", "2d", 0, 0.5, 0.5], ["O", "4i", 0.1675, 0, 0.1457], ["O", "4i", 0.3601, 0, 0.5923], ["O", "8j", 0.0788, 0.2449, 0.9092], ["O", "8j", 0.0986, 0.2684, 0.6338]], "relaxed_in": "PBE+D3", "starting_structure": "a calculated one from the Open Quantum Materials Database"}, "values": {"electronic_permittivity": 6.13, "static_permittivity": 18.2, "refractive_index": 2.475, "birefringence": 0.464, "lowest_optical_vibration_at_Γ_in_cm⁻¹": 49, "highest_vibration_at_Γ_without_the_longitudinal_shift_in_cm⁻¹": 643, "highest_vibration_at_Γ_with_the_longitudinal_shift_in_cm⁻¹": 644}, "notes_on_the_results": {"notes": ["Electronic permittivity ε∞, with the ions held: 6.88 along b, and from 4.66 to 6.84 in the plane of a and c, with a mean of 6.13. Well below the gap and above the vibrations, the mean gives a refractive index of 2.475, and the birefringence is 0.464. In PBE+D3, whose gaps are usually too narrow, the least direct gap is only 0.85 eV, so the index and the figures that follow from it may be too large. In our tests r²SCAN's ε∞ was 7% above measurement in GaAs, but 29% in Cu₂O, whose band edge has d states.", "Born charges in e, as means over directions, with their range over an element's sites: Ba +2.88 to +2.89, Cu +1.80, Te +4.48 to +5.57, O −2.23 to −1.96.", "Static permittivity, with the ions free and the cell held: 18.2 along b, and from 16.4 to 20.1 in the plane of a and c, with a mean of 18.2. Of the 12.1 that the ions add to the mean, 1.52 comes from the vibration at 124 cm⁻¹ (kinetic energy 57% Ba, 16% Te, 15% O and 12% Cu), 1.30 from that at 125 cm⁻¹ (50% Ba, 18% Cu, 18% Te and 14% O) and 1.18 from that at 102 cm⁻¹ (64% Ba, 15% Te and 12% O). The lowest vibration that adds 0.1 or more is at 49 cm⁻¹ (55% Ba, 24% Te and 20% O), and adds 0.69. The polar vibrations' mean frequency, weighted by what each adds and taken over inverse squares, is 117 cm⁻¹.", "Optical vibrations at Γ, without the longitudinal shift, run from 49 to 643 cm⁻¹, and number 57. The lowest one's kinetic energy is 55% Ba, 24% Te and 20% O, and the highest one's 98% O. With the field that a long polar wave brings, the highest frequency in any direction is 644 cm⁻¹, and that vibration's kinetic energy is 87% O and 12% Te."], "on_the_method": {"caveats": ["In PBE+D3, whose gaps are usually too narrow, the least direct gap is only 0.85 eV, so the index and the figures that follow from it may be too large."]}}, "run_times": {"this_calculation": ["Our DFT code, PBE+D3 DFPT Γ-point phonons, permittivity and Born charges with their ground state (40 atoms, 48 k-points, 504-point k-mesh for the field's response in a reduced basis, spin-polarised): 87 min on 32 vCPUs (AMD EPYC)."]}}